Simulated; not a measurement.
{"formula": "Ba2HgS3", "space_group": "Pnma", "property": "surface energy and band edges", "of": {"face": "(1 0 0)", "termination": "Ba, with S (out of HgS) at 0.35 Å, Ba at 1.47 Å, S at 2.10 Å, Hg (out of HgS) at 2.68 Å and S at 3.65 Å beneath it as cut"}, "method": {"name": "r²SCAN+rVV10 on a slab, with HSE06 for the band edges that are marked so", "program": "dft", "known_error": "In our tests on ten faces, ionisation energies were on average 0.4 eV off in HSE06 and 0.8 in r²SCAN, and up to 1.1 and 1.7 too low (MgO), and seven faces' affinities 0.3 and 0.4 eV off on average, and up to 0.9 and 1.2; the surface energy is untested."}, "notes": ["The band edges are the crystal's own, and leave out the face's states in the gap.", "The cut isn't flat, but goes round some atoms.", "The cut breaks 16.0 Ba–S (3.18 to 3.31 Å) bonds per nm², for the two new faces together.", "The slab is bare and stoichiometric. A learned potential (PET-OMat) chose its cut and starting positions, from which r²SCAN+rVV10 relaxed it, with its middle held. A reconstruction may have been missed.", "The values leave out spin–orbit coupling.", "The remaining notes are on the crystal's structure and ground state.", "The gap in r²SCAN+rVV10 is typically 20 to 30% too narrow, by our tests."], "values": {"surface_energy_J_per_m2": 0.77, "ionisation_energy_eV": 3.16, "electron_affinity_eV": 1.38, "ionisation_energy_hse06_eV": 3.46, "electron_affinity_hse06_eV": 1.09, "gap_at_face_eV": 1.18, "filled_surface_states_above_valence_top_eV": 0.13, "empty_surface_states_below_conduction_bottom_eV": 0.46, "tensile_surface_stress_averaged_over_directions_N_per_m": -0.1, "outer_atoms_move_out_from_slab_middle_A": {"Ba": -0.28}}, "structure": {"cell": {"a": 8.92, "b": 4.35, "c": 17.266}, "sites": [["Ba", "4c", 0.076, 0.25, 0.2149], ["Ba", "4c", 0.2411, 0.25, 0.9602], ["Hg", "4c", 0.1242, 0.25, 0.6329], ["S", "4c", 0.015, 0.25, 0.404], ["S", "4c", 0.189, 0.25, 0.7778], ["S", "4c", 0.3845, 0.25, 0.5717]], "relaxed_in": "r²SCAN+rVV10", "starting_structure": "a calculated one from the Materials Project", "slab": {"atoms": 72, "thickness_A": 26.8, "surface_cell": {"a": 4.35, "b": 17.27, "gamma": 90.0}}}, "ground_state": {"method": "r²SCAN+rVV10", "program": "dft", "energy_above_hull_meV_per_atom": 0, "magnetic_order": "none"}, "notes_on_the_results": {"notes": ["Another cut of this face gives 0.76 J/m²."]}, "run_times": {"this_property": ["The learned potential PET-OMat, first guess at the structure, which DFT may not use (24 atoms): 10 s on 4 vCPUs (AMD EPYC).", "The learned potential PET-OMat, screening and relaxations of candidate slabs, 3 runs (at most 128 atoms): from 1.9 min (1 face) to 8.0 min (14 faces) on 16 vCPUs (AMD EPYC), summing to 12 min.", "r²SCAN+rVV10 single point, 16 runs: from 12 s (24 atoms, 40 k-points) to 1.9 min (72 atoms, 10 k-points, cell with vacuum) on 16 vCPUs (Intel Xeon), summing to 10 min.", "r²SCAN+rVV10 single point, 3 runs (24 atoms): from 30 s to 51 s (both of those: 30 k-points) on 4 vCPUs (Intel Xeon), summing to 1.9 min.", "r²SCAN+rVV10 relaxation in a fixed cell, 10 runs (cell with vacuum): from 29 s (24 atoms, 8 k-points, 6 steps) to 2.0 min (48 atoms, 8 k-points, 5 steps) on 16 vCPUs (Intel Xeon), summing to 10 min.", "r²SCAN+rVV10 single point with band energies, 5 runs (cell with vacuum): from 99 s (72 atoms, 10 k-points, bands at 15 k-points) to 6.7 min (72 atoms, 10 k-points, bands at 21 k-points) on 16 vCPUs (Intel Xeon), summing to 17 min.", "r²SCAN+rVV10 single point with band energies, 2 runs (24 atoms, bands at 1 k-point): 16 s (18 k-points) and 51 s (24 k-points) on 4 vCPUs (Intel Xeon).", "HSE06 single point (24 atoms, 18 k-points): 25 s on 32 vCPUs (Intel Xeon).", "HSE06 single point, 5 runs (cell with vacuum): from 1.8 min (24 atoms, 6 k-points) to 3.0 min (48 atoms, 3 k-points) on 16 vCPUs (Intel Xeon), summing to 11 min.", "Together these used 17 vCPU-hours.", "These runs were for 5 cuts of its faces together."]}}